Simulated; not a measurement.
{"formula": "FeCo2Ge2", "space_group": "Pmma", "property": "surface energy and work function", "of": {"face": "(1 0 1)", "terminations": ["Ge, with Co at 0.19 Å beneath it as cut", "Ge, with FeCo at 0.22 Å beneath it as cut"]}, "method": {"name": "r²SCAN on a slab", "program": "dft", "known_error": "In our r²SCAN tests on four faces of Fe and Ni, work functions were 0.25 to 1.0 eV too low, and Fe's mean surface energy matched measurement; other magnets' are untested."}, "notes": ["The slab was started in the crystal's magnetic order, and no other was tried at the face.", "The surface stress is rough: in our test on one face of a metal, it went from 0.8 to 1.9 N/m with the mesh and the thickness.", "The moments are sizes, for each element's outermost atoms, however deep those lie. Each is within a sphere whose radius is about 0.4 of its atom's shortest bond, so a change in that bond at the face changes the value by that alone.", "The cut breaks 18.9 Co–Ge (2.39 to 2.50 Å), 9.5 Fe–Ge (2.62 to 2.86 Å), 6.3 Co–Co (2.49 to 2.57 Å), 6.3 Fe–Co (2.52 Å) and 3.2 Fe–Fe (2.49 Å) bonds per nm², for the two new faces together.", "The slab's two sides differ, so its energy and stress are their means, and any pair of numbers is in the order of the terminations.", "The slab is bare and stoichiometric. A learned potential (PET-OMat) chose its cut and starting positions, from which r²SCAN relaxed it, with its middle held. A reconstruction may have been missed, and no other thickness was tried.", "The remaining notes are on the crystal's structure and ground state.", "r²SCAN puts the magnetic metals Cr, Fe and Co too low in energy beside many of their compounds, so one that has been made can seem unstable, most of all where that element is among its competing phases.", "r²SCAN can give a metal moments that are too large, or that the real one lacks, and can choose the wrong order."], "caution": "Some of these results are doubtful; see the notes after them.", "structure": {"cell": {"a": 4.974, "b": 3.788, "c": 6.719}, "sites": [["Fe", "2a", 0, 0, 0], ["Co", "2d", 0, 0.5, 0.5], ["Co", "2f", 0.25, 0.5, 0.165], ["Ge", "2e", 0.25, 0, 0.3828], ["Ge", "2f", 0.25, 0.5, 0.8044]], "relaxed_in": "r²SCAN", "starting_structure": "a calculated one from the Alexandria database", "slab": {"atoms": 30, "thickness_A": 12.0, "surface_cell": {"a": 3.79, "b": 8.36, "gamma": 90.0}}}, "values": {"mean_surface_energy_J_per_m2": 1.73, "work_function_eV": [4.63, 4.55], "mean_tensile_surface_stress_averaged_over_directions_N_per_m": 1.7, "outer_atoms_move_out_from_slab_middle_A": [{"Ge": -0.1}, {"Ge": 0.03}], "moment_within_spheres_of_topmost_atoms_μB": [{"Co": 1.55, "Fe": 3.06}, {"Co": 1.38, "Fe": 2.89}], "their_moment_within_spheres_in_the_crystal_μB": [{"Co": 1.01, "Fe": 2.75}, {"Co": 0.15, "Fe": 2.75}]}, "ground_state": {"method": "r²SCAN", "program": "dft", "energy_above_hull_meV_per_atom": 110, "magnetic_order": "ferromagnetic", "kind_of_order_is_decided_in_this_method": false}, "notes_on_the_results": {"notes": ["The final run leaves forces of up to 0.32 eV/Å, so the slab isn't fully relaxed.", "Another cut of this face gives 1.82 J/m², as the mean of its two sides.", "The remaining notes are on the crystal's structure and ground state.", "The magnetic order is undecided, since the lowest states are too close to rank with confidence."]}, "run_times": {"this_property": ["The learned potential PET-OMat, first guess at the structure, which DFT may not use (10 atoms): 8 s on 4 vCPUs (Intel Xeon).", "The learned potential PET-OMat, screening and relaxations of candidate slabs, 3 runs (at most 96 atoms): from 61 s (1 face) to 2.9 min (14 faces) on 16 vCPUs (AMD EPYC), summing to 4.9 min.", "r²SCAN relaxation in a fixed cell, 6 runs (spin-polarised, cell with vacuum): from 65 s (20 atoms, 80 k-points, 5 steps) to 10 min (60 atoms, 30 k-points, 8 steps) on 16 vCPUs (AMD EPYC), summing to 29 min.", "r²SCAN single point, 11 runs (spin-polarised): from 37 s (10 atoms, 1,650 k-points) to 14 min (60 atoms, 60 k-points, cell with vacuum) on 16 vCPUs (AMD EPYC), summing to 35 min.", "Together these used 18 vCPU-hours.", "These runs were for 6 cuts of its faces together."]}}